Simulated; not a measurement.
{"formula": "SrCaPb2Cl8", "space_group": "P2/m", "property": "orbital make-up of the electronic states", "method": {"name": "r²SCAN+rVV10, with Löwdin's projections of the states", "program": "our DFT code", "known_error": "In our tests on 61 crystals, our DFT code and VASP agreed within 0.05 eV on a centre and 1 point on a share nine times in ten, but another choice of orbitals often changes a share by 10 to 60% of itself, and typically moves a centre by 0.1 eV, or by 0.3 for an early metal's d and 0.7 for a metal's p."}, "notes": ["Our DFT code projects the states on free atoms' orbitals, made orthogonal by Löwdin's method, and our own script averages over energy, so counts and shares are approximate.", "A shell's centre is the mean energy of the middle 80% of its filled states, over all its element's atoms, and its marks are the means around their 10% and 90% points. Its count includes its share of the bonds, so a formally empty shell has one too.", "Energies are from the valence-band top, and states are counted down to −17 eV. A shell may have gaps between its marks, so its centre is a mean and needn't be a level. Weight in a distant band can pull a mark far out, and the centre too.", "The shares of the highest filled and the lowest empty state are means over any states that are degenerate with them. Those within 0.3 eV can differ, since a flatter band nearby can outweigh that state.", "The rest of the states lies in shells that aren't named, such as most elements' outer s, or in no orbital, as between the atoms. Most metals' empty p shells aren't projected on, so their neighbours' counts and shares take in part of that weight.", "The empty d shells of Sr and Ca are projected on for the shares, and not for the counts.", "The d shells of Sr and Ca are wide enough to take in part of the neighbours' states, so their weight in the filled states can be too high.", "These states are calculated without spin–orbit coupling, which would split Pb 6p.", "The remaining notes are on the crystal's structure and ground state.", "Without spin–orbit coupling, the gap in r²SCAN+rVV10 of a halide of Tl or Pb is typically about 10% too narrow.", "With spin–orbit coupling a gap in r²SCAN+rVV10 is usually too narrow, so it needn't be nearer the real one than the gap without."], "structure": {"cell": {"a": 6.468, "b": 8.672, "c": 6.531, "beta": 90.12}, "sites": [["Sr", "1a", 0, 0, 0], ["Ca", "1b", 0, 0.5, 0], ["Pb", "2l", 0.5, 0.2557, 0.5], ["Cl", "2m", 0.2512, 0, 0.6387], ["Cl", "2n", 0.2408, 0.5, 0.6553], ["Cl", "4o", 0.2404, 0.2616, 0.1402]], "relaxed_in": "r²SCAN+rVV10", "starting_structure": "a calculated one from the Alexandria database"}, "values": {"filled_shells": {"Pb 6s": {"electrons_per_atom": 2.0, "centre_eV": -5.81, "lower_mark_eV": -7.5, "upper_mark_eV": -0.4}, "Pb 6p": {"electrons_per_atom": 1.2, "centre_eV": null, "lower_mark_eV": null, "upper_mark_eV": -2.1}, "Cl 3p": {"electrons_per_atom": 5.6, "centre_eV": -1.8, "lower_mark_eV": -2.9, "upper_mark_eV": -0.9}}, "shares_within_0.3_eV_of_the_valence_band_top_percent": {"Cl 3p": 77, "Pb 6s": 20, "Ca 3d": 1, "Sr 4d": 1, "the rest": 1}, "shares_within_0.3_eV_of_the_conduction_band_bottom_percent": {"Pb 6p": 79, "Cl 3p": 6, "Ca 3d": 1, "Sr 4d": 1, "the rest": 13}, "shares_of_the_highest_filled_state_percent": {"Cl 3p": 78, "Pb 6s": 20, "Ca 3d": 1, "Sr 4d": 1, "the rest": 1}, "shares_of_the_lowest_empty_state_percent": {"Pb 6p": 79, "Cl 3p": 4, "Sr 4d": 1, "Ca 3d": 1, "the rest": 15}}, "ground_state": {"method": "r²SCAN+rVV10", "program": "our DFT code", "energy_above_hull_meV_per_atom": 64, "magnetic_order": "none"}, "notes_on_the_results": {"notes": ["Part of Pb 6p lies far down, among the s bands, which pull its lower mark down to −14.0 eV, and can pull its centre too, which comes out at −4.51 eV, so neither is given as a value."]}, "run_times": {"this_property": ["Our DFT code, r²SCAN+rVV10 single point with density of states, 2 runs (12 atoms, 48 k-points, 567-point k-mesh for the density of states): 34 to 47 s each on 16 vCPUs (Intel Xeon).", "Of these, the runs added for the analysis of the shells (methods run: r²SCAN+rVV10) used 9.1 vCPU-minutes.", "Of these, the runs added for the analysis of the band edges (methods run: r²SCAN+rVV10) used 13 vCPU-minutes.", "A calculation may also rest on runs that weren't added for it."]}}